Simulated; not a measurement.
{"formula": "AuZn", "space_group": "P2_13", "property": "relaxed structure and formation energy", "method": {"name": "r²SCAN", "program": "our DFT code", "known_error": "On alloys and other crystals with few anions or none in our tests, it missed measured formation enthalpies by 0.05 eV per atom and volumes by 1.5% on average. Its competing phases and elements may have used any of our builds. Put on one zero, their energies agreed within 0.13 meV per atom in nine of ten, but about one magnetic run in fifty ended in another state."}, "notes": ["A learned potential took the relaxation's first steps, and DFT finished it. No distortion of lower symmetry was looked for, except any that an order of spins or orbitals brings, so the crystal may be unstable against one.", "The values with spin–orbit coupling rest on a further run, with no atom moved. All the others leave it out. In our tests on six compounds, our DFT code and VASP differed by 0.01 eV per atom on average in the coupling's effect on the formation energy.", "The hull is built from a list of measured and predicted phases of these elements, in the same method. Most of those were relaxed by a learned potential and then loosely by DFT, which in a few left the potential's cell as it was.", "In our tests the cohesive energies of 22 transition metals missed by 0.4 eV per atom on average, and a compound carries its elements' errors in proportion.", "The states at the Fermi level are averaged over about 0.1 eV.", "The formation energy is relative to fcc Au and hcp Zn."], "values": {"formation_energy_eV_per_atom": -0.232, "energy_above_hull_meV_per_atom": 0, "cohesive_energy_eV_per_atom": 2.68, "band_gap_eV": 0.0, "states_at_fermi_level_per_eV_per_atom": 0.27, "unenhanced_sommerfeld_coefficient_mJ_per_K2_per_mol_of_atoms": 0.63, "density_g_per_cm3": 13.72, "volume_Å3_per_atom": 15.87, "magnetic_order": "none", "formation_energy_with_spin_orbit_eV_per_atom": -0.243, "band_gap_with_spin_orbit_eV": 0.0, "states_at_fermi_level_with_spin_orbit_per_eV_per_atom": 0.27, "dimensions_of_bonding": 3, "is_polar": false, "nearest_neighbours_Å": {"Au–Zn": 2.66}, "neighbours": {"Au": "7 Zn (1 at 2.66, 3 at 2.69 and 3 at 2.71 Å) and 6 Au at 3.10 Å", "Zn": "7 Au (1 at 2.66, 3 at 2.69 and 3 at 2.71 Å) and 6 Zn at 3.10 Å"}, "lowest_mixture_of_other_formulas": [{"formula": "Au6Zn5", "space_group": "P6_3/mcm", "share_of_atoms": 0.688, "formation_energy_eV_per_atom": -0.199, "structure_is_by_analogy": true}, {"formula": "Au2Zn3", "space_group": "Cmcm", "share_of_atoms": 0.312, "formation_energy_eV_per_atom": -0.211, "structure_is_from": "Alexandria"}], "energy_above_that_mixture_meV_per_atom": -29}, "measured": ["Measured on AuZn (CsCl type, Pm-3m): band gap 0 eV (a metal, no gap).", "Measured on AuZn (Pm-3m): formation enthalpy -46.1 kJ/mol (298 K).", "Measured on AuZn (Pm-3m): formation enthalpy -46.1 kJ/mol, or -0.239 eV/atom (298 K).", "Measured on ZnAu (Pm-3m): volume 16.23 Å³/atom (diffraction).", "Measured on ZnAu (Pm-3m): volume 15.58 Å³/atom (diffraction)."], "structure": {"cell": {"a": 5.026}, "sites": [["Au", "4a", 0.3482, 0.3482, 0.3482], ["Zn", "4a", 0.6538, 0.6538, 0.6538]], "relaxed_in": "r²SCAN", "before_relaxation": {"source": "a calculated one from the Alexandria database", "space_group": "P2_13", "cell": {"a": 5.096}, "sites": [["Au", "4a", 0.3476, 0.3476, 0.3476], ["Zn", "4a", 0.6531, 0.6531, 0.6531]]}}, "notes_on_the_results": {"notes": ["Another structure of this formula, a measured one (COD 1510322) in space group Pm-3m, lies 9 meV per atom above the crystal.", "The relaxed crystal is itself among the listed phases, one built by analogy with a form of AuBe.", "No lower state came from starting with parallel spins."]}, "run_times": {"relaxation_and_ground_state": ["The learned potential PET-MAD, first guess at the structure, which DFT may not use (8 atoms): 12 s on 4 vCPUs (AMD EPYC).", "Our DFT code, r²SCAN single point, 5 runs (8 atoms): from 7 s (5×5×5 k-mesh, spin-polarised) to 14 s (686 k-points) on 4 vCPUs (AMD EPYC), summing to 50 s.", "Our DFT code, r²SCAN relaxation (8 atoms, 432 k-points, 5 steps): 17 s on 4 vCPUs (AMD EPYC).", "Our DFT code, r²SCAN single point with band energies (8 atoms, 432 k-points, bands at 139 k-points): 27 s on 4 vCPUs (AMD EPYC).", "Our DFT code, r²SCAN single point with density of states (8 atoms, 128 k-points, 1,024-point k-mesh for the density of states): 14 s on 4 vCPUs (AMD EPYC).", "Our DFT code, r²SCAN+SOC single point with density of states (8 atoms, 128 k-points, 1,024-point k-mesh for the density of states): 16 s on 16 vCPUs (AMD EPYC).", "Together these used 12 vCPU-minutes."]}}